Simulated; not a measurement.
{"formula": "Cu2FeSnS4", "space_group": "I-42m", "property": "band gap", "method": {"name": "HSE06, without phonons or spin–orbit coupling, but for the values that name the coupling", "program": "dft", "known_error": "In our tests on 44 magnetic insulators of 3d metals, HSE06 missed the measured gap, mostly an edge of absorption, by 0.7 eV on average, and was usually too wide."}, "notes": ["Whether the gap is direct is judged in the zone of the magnetic cell, which is twice as large as the crystal's primitive cell and folds its bands.", "HSE06 can open a false gap in a magnetic chalcogenide, pnictide or intermetallic compound of V, Cr, Fe, Co or Ni that is really a metal, or make a real gap far too wide: in one of our tests three times the measured one.", "That is with the moments along c, and is only an estimate, since a magnet's band edges may be other states in the two methods.", "The remaining notes are on the crystal's structure and ground state.", "r²SCAN can choose the wrong magnetic order, or give one to a crystal that really has none."], "values": {"band_gap_eV": 1.52, "gap_type": "direct", "least_direct_gap_eV": 1.52, "band_gap_with_spin_orbit_eV": 1.51}, "measured": ["The measured optical gap is 1.32 eV, at an unstated temperature, from a Tauc plot of absorbance, the lower of two powders, the other giving 1.39 eV, taken here to be of the form with space group I-42m (Alanazi et al., RSC Advances, 2019).", "A measured optical gap includes the effect of vibrations, which usually narrow it, by as much as 1 eV in the widest gaps. The exciton's binding lowers it too, and only some calculations include that. It can lie above a calculated one where the gap is indirect or forbidden, or where it is read from a Tauc plot, which depends on the kind of transition that is assumed.", "Measured: band gap 1.39 eV (tetragonal stannite, powder, UV-Vis-NIR absorption).", "Measured: band gap 1.3 eV."], "structure": {"cell": {"a": 5.447, "c": 10.626}, "sites": [["Cu", "4d", 0, 0.5, 0.25], ["Fe", "2a", 0, 0, 0], ["Sn", "2b", 0, 0, 0.5], ["S", "8i", 0.2391, 0.2391, 0.1321]], "relaxed_in": "r²SCAN", "starting_structure": "a measured one from the Crystallography Open Database"}, "ground_state": {"method": "r²SCAN", "program": "dft", "energy_above_hull_meV_per_atom": 21, "band_gap_eV": 0.54, "band_gap_with_spin_orbit_eV": 0.53, "magnetic_order": "antiferromagnetic"}, "notes_on_the_results": {"notes": ["The gap with spin–orbit coupling is HSE06's, less the 0.01 eV that the coupling takes from the gap in r²SCAN on this structure."]}, "run_times": {"this_property": ["HSE06 single point with band energies (16 atoms, 36 k-points, bands at 5 k-points, spin-polarised): 8.5 min on 16 vCPUs (AMD EPYC)."]}}